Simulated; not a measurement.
{"formula": "GeSe", "space_group": "Pnma", "property": "the gap and the moments in a hybrid functional", "method": {"name": "a hybrid functional, starting from the crystal as relaxed in r²SCAN+rVV10", "program": "dft", "settings": {"hybrid": "r2SCAN0"}, "run_in": "r²SCAN0", "as_run": ["The DFT code calculated the crystal as relaxed in r²SCAN+rVV10, with no atom moved, in r²SCAN0, which has 25% exact exchange at every range, with the rest of exchange and correlation from r²SCAN."], "in_general": "Bands and any moments are made self-consistent in the hybrid from the ground state's magnetic order, with atoms held and without spin–orbit coupling. The less a crystal screens, the more exact exchange it needs. In our tests against 125 nonmagnetic solids' measured gaps, HSE06 was mostly nearer where PBE0 gave under 5 eV, which averaged 0.5 too wide. PBE0 was nearer above. Beyond 6.5 eV both fell short. The DFT code gives the levels and the moments, and our own scripts find the band edges among them."}, "notes": ["The DFT code calculated the crystal as relaxed in r²SCAN+rVV10, with no atom moved, in r²SCAN0, which has 25% exact exchange at every range, with the rest of exchange and correlation from r²SCAN."], "structure": {"cell": {"a": 10.957, "b": 3.798, "c": 4.547}, "sites": [["Ge", "4c", 0.1242, 0.25, 0.1164], ["Se", "4c", 0.3518, 0.25, 0.9896]], "relaxed_in": "r²SCAN+rVV10", "starting_structure": "a measured one from the Crystallography Open Database"}, "values": {"band_gap_by_r²SCAN0_in_eV": 2.15}, "notes_on_the_results": {"notes": ["Band gap (r²SCAN0): 2.15 eV, direct, at Γ. r²SCAN+rVV10's own gap is 1.03 eV, and direct."]}, "run_times": {"this_calculation": ["r²SCAN0 single point with band energies (8 atoms, 108 k-points, bands at 6 k-points): 4.5 min on 16 vCPUs (AMD EPYC)."]}}